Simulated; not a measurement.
{"formula": "Zr3I2Br4", "space_group": "P3m1", "property": "relaxed structure and formation energy", "method": {"name": "r²SCAN+rVV10", "program": "dft", "known_error": "On layered crystals in our tests, it missed measured formation enthalpies by 0.08 eV per atom and volumes by 1.9% on average. Its competing phases and elements may have used any of our builds. Put on one zero, their energies agreed within 0.13 meV per atom in nine of ten, but about one magnetic run in fifty ended in another state."}, "notes": ["The values with spin–orbit coupling rest on a further run, with no atom moved. All the others leave it out.", "The hull is built from a list of measured and predicted phases of these elements, in the same method. Most of those were relaxed by a learned potential and then loosely by DFT, which in a few left the potential's cell as it was.", "In our tests the cohesive energies of 22 transition metals missed by 0.4 eV per atom on average, and a compound carries its elements' errors in proportion.", "A label such as Zr1 counts that element's sites, in the structure's order.", "Our list of phases has no other structure of this formula, so none was compared."], "caution": "Some of these results are doubtful; see the notes after them.", "structure": {"cell": {"a": 3.628, "c": 21.727}, "sites": [["Zr", "1a", 0, 0, 0], ["Zr", "1a", 0, 0, 0.3557], ["Zr", "1b", "1/3", "2/3", 0.6688], ["I", "1b", "1/3", "2/3", 0.0926], ["I", "1b", "1/3", "2/3", 0.9074], ["Br", "1a", 0, 0, 0.5863], ["Br", "1a", 0, 0, 0.7514], ["Br", "1b", "1/3", "2/3", 0.2732], ["Br", "1b", "1/3", "2/3", 0.4382]], "relaxed_in": "r²SCAN+rVV10", "before_relaxation": {"source": "a calculated one from the Alexandria database", "space_group": "P3m1", "cell": {"a": 3.66, "c": 23.708}, "sites": [["Zr", "1a", 0, 0, 0], ["Zr", "1a", 0, 0, 0.3475], ["Zr", "1b", "1/3", "2/3", 0.6664], ["I", "1b", "1/3", "2/3", 0.085], ["I", "1b", "1/3", "2/3", 0.915], ["Br", "1a", 0, 0, 0.5905], ["Br", "1a", 0, 0, 0.7424], ["Br", "1b", "1/3", "2/3", 0.2716], ["Br", "1b", "1/3", "2/3", 0.4234]]}}, "values": {"formation_energy_eV_per_atom": -1.319, "energy_above_hull_meV_per_atom": 41, "cohesive_energy_eV_per_atom": 4.29, "band_gap_eV": 0.53, "gap_is_direct": false, "least_direct_gap_eV": 1.27, "density_g_per_cm3": 5.68, "volume_Å3_per_atom": 27.52, "magnetic_order": "none", "formation_energy_with_spin_orbit_eV_per_atom": -1.311, "band_gap_with_spin_orbit_eV": 0.47, "least_direct_gap_with_spin_orbit_eV": 1.24, "dimensions_of_bonding": 2, "is_polar": true, "nearest_neighbours_Å": {"Zr–Br": 2.76, "Zr–I": 2.9}, "neighbours": {"Zr1": "6 I at 2.90 Å and 6 Zr at 3.63 Å [ZrI₆ trigonal prism]", "Zr2 and Zr3": "6 Br at 2.76 Å and 6 Zr at 3.63 Å [ZrBr₆ trigonal prism]", "I1 and I2": "3 Zr at 2.90 Å", "Br1, Br2, Br3 and Br4": "3 Zr at 2.76 Å"}, "lowest_mixture_of_other_formulas": [{"formula": "ZrBr2", "space_group": "R3m", "share_of_atoms": 0.667, "formation_energy_eV_per_atom": -1.515, "structure_is_from": "our own calculations"}, {"formula": "ZrI2", "space_group": "Pmn2_1", "share_of_atoms": 0.333, "formation_energy_eV_per_atom": -1.048, "structure_is_from": "the Materials Project"}], "energy_above_that_mixture_meV_per_atom": 41}, "notes_on_the_results": {"notes": ["DFT reaches this structure both by itself and after a learned potential has taken the relaxation's first steps. No distortion of lower symmetry was looked for, except any that an order of spins or orbitals brings, so the crystal may be unstable against one.", "With a gap as narrow as this crystal's, r²SCAN+rVV10 can put the wrong valley lowest, as it does in Ge.", "Through its 6 I, Zr1 shares edges with 6 Zr. Through their 6 Br, Zr2 and Zr3 each share edges with 6 Zr.", "The strongest bonds, judged by their lengths, form layers, and the shortest contact between those is Br–Br at 3.84 Å.", "The formation energy is relative to ω-Zr (lower in r²SCAN+rVV10 than its usual form), solid I₂ and solid Br₂.", "No moments survive from a start with parallel spins.", "The band gap is indirect, from H to a point near k = (0.14, 0.14, 0). The least direct gap lies at a point near k = (0.15, 0.15, 0). Here k is in the reciprocal axes of the conventional cell.", "At its size, the gap in r²SCAN+rVV10 is typically 20 to 40% too narrow, by our tests, and can be under half the real one."]}, "run_times": {"relaxation_and_ground_state": ["The learned potential PET-MAD, first guess at the structure, which DFT may not use (9 atoms): 13 s on 4 vCPUs (AMD EPYC).", "r²SCAN+rVV10 single point, 5 runs (9 atoms): from 13 s to 21 s (both of those: 200 k-points) on 4 vCPUs (Intel Xeon), summing to 85 s.", "r²SCAN+rVV10 relaxation, 3 runs (9 atoms): from 6 s (98 k-points, 4 steps) to 16 s (144 k-points, 6 steps) on 16 vCPUs (Intel Xeon), summing to 30 s.", "r²SCAN+rVV10 relaxation (9 atoms, 49 k-points, 5 steps): 16 s on 4 vCPUs (Intel Xeon).", "r²SCAN+rVV10 single point with band energies (9 atoms, 144 k-points, bands at 62 k-points): 7 s on 16 vCPUs (AMD EPYC).", "r²SCAN+rVV10 single point with band energies, 2 runs (9 atoms, 144 k-points): 9 s (bands at 8 k-points) and 22 s (bands at 12 k-points) on 4 vCPUs (Intel Xeon).", "r²SCAN+rVV10+SOC single point with band energies (9 atoms, 98 k-points, bands at 12 k-points): 13 s on 16 vCPUs (Intel Xeon).", "Together these used 23 vCPU-minutes."]}}